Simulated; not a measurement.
{"molecule": "In(CF3)2", "what": "The cross section and rate for the ionisation of bis(trifluoromethyl)indium by electrons, with its polarisability, in the gas", "formula": "C2F6In", "ligands": {"CF3": "trifluoromethyl"}, "about": "Each species is calculated as one molecule in vacuum, in its lowest form found. Molecules are chosen to fill series, and some have never been made.", "series": ["The ions of M(CF3)2, in the gas", "The ions of InX2, in the gas", "The ions of InMe₂₋ₙ(CF3)ₙ, in the gas", "The ions of In(CF3)ₙ, in the gas"], "method": {"structure": "The lowest form found of the neutral, a doublet, from starts that the learned potential OrbMol-v2 proposed. It was relaxed in ωB97X-D3(BJ), in PySCF.", "cross_section": "The binary-encounter-Bethe (BEB) model of Kim and Rudd (Phys. Rev. A 50, 3954), a formula with no fitted constant, on the binding and kinetic energies of Hartree–Fock orbitals from PySCF 2.15.1. Those are in def2-TZVP. The level with the largest share (99%) of the orbital that ωB97X-D3(BJ)'s ion lacks is moved to ωB97M-V's vertical ionisation energy, as is any that lies above that, and the others keep Hartree–Fock's energies, which are often too deep. The rates depend strongly on those levels, so they're rougher than the peak. It's the total over all the ions that a collision gives, but leaves out excitation followed by autoionisation. Orbitals of like energies are listed together. Atoms beyond Ne have that basis uncontracted, and SBKJC core potentials, after Huo and Kim (Chem. Phys. Lett. 319, 576). Ionisation from those cores is left out.", "on_G₀W₀'s_levels": "The same sum, on ωB97X-D3(BJ)'s orbitals in that basis, with their binding energies from PySCF's G₀W₀ (density-fitted, by analytic continuation), and with no level moved. Each estimates a band of the photoelectron spectrum, without spin–orbit coupling, though beyond about 20 eV a real band often breaks up into satellites. Levels that DFT puts deeper than 40 eV only keep DFT's energies, and are marked so. A level's make-up is Löwdin's, in the free atoms' orbitals. Each spin has levels of its own, which only roughly stand for the ion's multiplets.", "dipole_and_polarisability": "ωB97M-V without its VV10 term, in PySCF, with all electrons in x2c-TZVPPall and diffuse functions. The polarisability is the electronic part alone, from the dipole in small static fields."}, "checks_against_measurements": ["On 13 measured peak cross sections of main-group molecules (etchants, CO2 and halides of Si, Ga, Ge and Sn), BEB on Hartree–Fock's levels is off by a mean of 1.54 Å² (20.6%), and it misses the limits that were set beforehand (20% in values, 50% in their differences, and 85% of those with the right sign). Its mean signed error is -9.8%, and its largest is 3.71 Å². Its differences between related molecules are 38% off, and 10 of the 11 that are clearly not zero have the right sign. On those 13, BEB on G₀W₀'s levels is off by 22.7%, and misses the limits too. On 7 more (alcohols, oxides of nitrogen and C2H2), which are too few to judge, the two are off by 12.5% and 20.6%, or 16.1% and 19.5% with a rough value for SiMe4.", "The rates, and the cross sections away from the peak, aren't checked.", "On 240 measured photoelectron bands up to 20 eV, of 50 small closed-shell molecules with no metal (matched in order), G₀W₀ is off by a mean of 0.24 eV (1.6%) and at most 1.0 eV, which passes the limit of 3% that was set beforehand. On 58 measured first bands of closed shells, many with heavy atoms, G₀W₀ is off by a mean of 0.15 eV (1.3%) and at most 0.5 eV, which passes the limit of 3% that was set beforehand. Radicals' aren't checked.", "On 16 measured polarisabilities (of hydrides, halides, three metallocenes and OsO4), ωB97M-V is off by a mean of 0.31 Å³ (3.6%), which passes the limit of 6% that was set beforehand, as do its trends. It had no case like this one, so this counts as unchecked."], "vertical_ionisation_energy_eV": {"ωB97M-V": 8.75, "PBE0-D3(BJ)": 8.65, "r²SCAN-D4": 8.55, "B2GP-PLYP-D3(BJ)": 8.75}, "Hartree–Fock_orbitals_[binding_eV,kinetic_eV,electrons]": [[9.5, 31.2, 1, "moved to the ionisation energy"], [11.2, 58.3, 1], [12.4, 64.0, 1], [14.0, 51.0, 1], [15.0, 51.5, 1], [17.5, 94.2, 4], [17.9, 90.8, 8], [19.1, 84.9, 8], [21.5, 67.0, 3], [21.9, 74.2, 9], [25.8, 81.1, 4], [29.5, 121.4, 10], [44.1, 105.5, 8], [46.6, 92.0, 4], [98.9, 89.6, 6], [146.2, 59.7, 2], [312.4, 436.5, 4], [716.5, 1013.4, 12]], "BEB_cross_section_Å²": {"10 eV": 0.117, "12 eV": 0.329, "15 eV": 0.755, "20 eV": 1.78, "30 eV": 4.94, "50 eV": 9.04, "70 eV": 10.9, "100 eV": 11.8, "200 eV": 11.1, "500 eV": 7.46, "1000 eV": 4.8}, "its_peak": {"eV": 118, "Å²": 11.9}, "BEB_rate_coefficient_for_Maxwellian_electrons_m³_per_s": {"kT = 2 eV": {"value": 1.7e-16, "with_the_methods'_highest_and_lowest_ionisation_energies": [1.7e-16, 1.9e-16]}, "kT = 3 eV": {"value": 1.2e-15, "with_the_methods'_highest_and_lowest_ionisation_energies": [1.2e-15, 1.3e-15]}, "kT = 5 eV": {"value": 8e-15, "with_the_methods'_highest_and_lowest_ionisation_energies": [8e-15, 8.3e-15]}, "kT = 10 eV": {"value": 5.1e-14, "with_the_methods'_highest_and_lowest_ionisation_energies": [5.1e-14, 5.2e-14]}}, "on_G₀W₀'s_levels": {"G₀W₀_levels_[binding_eV,kinetic_eV,electrons,make-up]": [[8.9, 38.1, 1, "33% In 5p, 28% In 5s"], [10.4, 64.7, 1, "37% F 2p, 29% C 2p"], [11.1, 68.9, 1, "41% F 2p, 28% C 2p"], [13.1, 55.8, 1, "43% F 2p, 40% In 5s"], [13.8, 54.7, 1, "44% In 5s, 44% F 2p"], [15.0, 96.2, 4, "100% F 2p"], [15.6, 91.8, 8, "99% F 2p"], [16.6, 85.3, 8, "99% F 2p"], [18.8, 64.9, 2, "66% F 2p, 26% C 2p"], [19.2, 57.7, 2, "56% F 2p, 29% C 2p"], [19.8, 77.1, 8, "75% F 2p"], [23.0, 85.2, 4, "57% F 2p"], [25.9, 119.8, 10, "98% In 4d"], [37.7, 106.0, 8, "83% F 2s"], [40.2, 90.4, 4, "69% F 2s"], [86.4, 89.9, 6, "100% In 4p", "DFT's"], [129.5, 60.5, 2, "99% In 4s", "DFT's"], [285.9, 436.0, 4, "100% C 1s", "DFT's"], [674.7, 1012.8, 12, "100% F 1s", "DFT's"]], "BEB_cross_section_Å²": {"10 eV": 0.0871, "12 eV": 0.338, "15 eV": 0.828, "20 eV": 2.59, "30 eV": 6.66, "50 eV": 11.4, "70 eV": 13.3, "100 eV": 14.2, "200 eV": 13.1, "500 eV": 8.7, "1000 eV": 5.56}, "its_peak": {"eV": 111, "Å²": 14.3}, "BEB_rate_coefficient_for_Maxwellian_electrons_m³_per_s": {"kT = 2 eV": 1.8e-16, "kT = 3 eV": 1.4e-15, "kT = 5 eV": 1e-14, "kT = 10 eV": 6.7e-14}, "agreement": "Its first level, at 8.89 eV, is 2% above ωB97M-V's vertical ionisation energy. Its peak is 20% above that on Hartree–Fock's levels, and its rate at kT = 3 eV is 21% above theirs."}, "in_ωB97M-V": {"dipole_moment_D": 2.96, "mean_polarisability_Å³": 11.3}, "atoms_in_ωB97X-D3(BJ)_Å": "In 0.000 0.000 0.000; F 1.540 -0.442 2.620; C 1.821 -0.159 1.331; F 2.655 -1.134 0.892; F 2.536 0.992 1.333; F 0.364 2.163 -2.082; C 0.462 0.811 -2.060; F -0.366 0.346 -3.022; F 1.722 0.506 -2.451", "run_times": ["ωB97X-D3(BJ) relaxations of a neutral species, with its vibrations, and its single points in four functionals and with spin–orbit coupling, and its ions at that structure, its Hartree–Fock orbitals and its dipole in small fields, in PySCF (9 atoms): 950 s on 8 vCPUs (AMD EPYC).", "ωB97X-D3(BJ) single points of a neutral and its cation, with the neutral's Hartree–Fock orbitals and G0W0 levels, in PySCF (9 atoms): 199 s on 8 vCPUs (Intel Xeon)."]}